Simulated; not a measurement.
{"formula": "Cu2UO2(PO4)2", "space_group": "C2/m", "property": "vacancy", "of": {"defect": "Cu vacancy", "charge": 0}, "method": {"name": "r²SCAN supercell, relaxed in a fixed cell", "program": "dft", "known_error": "In 25 pure metals the vacancy's energy was 0.3 eV from the measured one on average and up to 1.1 eV off, and five vacancies other than O's in compounds with a gap were 0.2 to 1.1 eV too low; no alloy or metallic compound was checked, and of magnetic compounds only two oxides, whose O vacancies were 0.3 and 0.9 eV too high."}, "notes": ["It is in an antiferromagnetic supercell of 90 atoms that repeats every 10.1 Å.", "In the compound the chemical potential of Cu is at most its element's, and wherever it is lower, the vacancy costs less by as much.", "Only the neutral defect was calculated, though in a crystal with a gap a charged one may cost less.", "The values leave out spin–orbit coupling.", "The remaining notes are on the crystal's structure and ground state.", "r²SCAN can choose the wrong magnetic order, or give one to a crystal that really has none."], "caution": "Some of these results are doubtful; see the notes after them.", "values": {"formation_energy_with_its_atom_put_in_its_element_eV": 3.94, "the_same_with_no_atom_moved_eV": 4.81, "element_as": "fcc Cu (space group Fm-3m)", "change_of_net_moment_muB": 1.0}, "structure": {"cell": {"a": 14.124, "b": 5.775, "c": 5.036, "beta": 107.42}, "sites": [["Cu", "4e", 0.25, 0.25, 0], ["U", "2c", 0, 0, 0.5], ["P", "4i", 0.3502, 0, 0.5822], ["O", "4i", 0.0928, 0, 0.8365], ["O", "4i", 0.2796, 0, 0.276], ["O", "4i", 0.284, 0, 0.7806], ["O", "8j", 0.0878, 0.2815, 0.3671]], "relaxed_in": "r²SCAN", "starting_structure": "a calculated one from the Materials Project"}, "ground_state": {"method": "r²SCAN", "program": "dft", "energy_above_hull_meV_per_atom": 0, "magnetic_order": "antiferromagnetic"}, "notes_on_the_results": {"notes": ["Relaxing moves the nearest atoms: 4 O by 0.08 to 0.21 Å outwards.", "The crystal's gap in r²SCAN is 1.76 eV, and the vacancy leaves 4.0 empty states in it, about 0.7 eV above the valence band. Further empty levels lie down to about 0.1 eV under the conduction band.", "Many real oxides, nitrides and halides trap a hole on one or two anions beside a cation's vacancy, and a functional without exact exchange tends to spread it. So such a vacancy's empty levels may lie much deeper in the gap, and nothing here shows that it is a shallow acceptor.", "A learned potential (PET-OMat) gave DFT its first guess, and found no other low minimum by pushing the atoms around this vacancy. Three further starting structures for DFT had a new bond between two of the vacancy's anions. Those gave no clearly lower form. Also relaxed: the same site from a starting structure with bonded anions, 0.14 eV higher (its largest move is O's 0.56 Å and its shortest new contact is Cu–O at 2.10 Å).", "The remaining notes are on the crystal's structure and ground state.", "Without a U, the gap in r²SCAN of a compound with moments on an open d shell can be several times too narrow."]}, "run_times": {"this_property": ["The learned potential PET-OMat, relaxations of a supercell with a vacancy (89 atoms, 1 defect position): 3.6 min on 16 vCPUs (Intel Xeon).", "r²SCAN relaxation in a fixed cell, 5 runs (9 k-points, spin-polarised): from 70 s (90 atoms, 6 steps) to 6.6 min (89 atoms, 17 steps) on 16 vCPUs, summing to 14 min.", "r²SCAN single point, 5 runs (spin-polarised): from 7 s (30 atoms, 36 k-points) to 79 s (89 atoms, 12 k-points) on 16 vCPUs, summing to 4.0 min.", "Together these used 5.8 vCPU-hours.", "Its runs, timed or not, include those on the perfect crystal, but not any shared ones behind its element's energy."]}}